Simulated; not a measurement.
{"formula": "Sr4Bi2O9", "space_group": "P2_1/c", "property": "point defect", "of": {"defect": "O vacancy", "site": ["O", "4e", 0.0912, 0.2107, 0.5548]}, "method": {"name": "HSE06 supercell at one k-point, with the atoms held where r²SCAN left them after a search in PBEsol, and corrected for its size", "program": "VASP 6.6.1, with our DFT code for the band gap and the permittivities, and pydefect 0.10.1 for the correction", "known_error": "Seven anion vacancies' levels were 0.5 eV from measured ones on average."}, "notes": ["The remaining notes are on the crystal's structure and ground state.", "The gap in r²SCAN is typically 20 to 30% too narrow, by our tests."], "caution": "Some of these results are doubtful; see the notes after them.", "values": {"host_band_gap_eV": 2.36, "stable_charges": [2, 0], "further_charges_may_be_stable": true, "transition_levels": [{"charges": "+2/0", "above_valence_band_eV": 1.66, "below_conduction_band_eV": 0.7}]}, "structure": {"cell": {"a": 8.45, "b": 6.124, "c": 19.716, "beta": 114.96}, "sites": [["Sr", "4e", 0.0718, 0.0525, 0.8293], ["Sr", "4e", 0.1592, 0.001, 0.6673], ["Sr", "4e", 0.2499, 0.5528, 0.0097], ["Sr", "4e", 0.4177, 0.0477, 0.1667], ["Bi", "2a", 0, 0, 0], ["Bi", "2b", 0.5, 0, 0], ["Bi", "4e", 0.3303, 0.5069, 0.8376], ["O", "4e", 0.0912, 0.2107, 0.5548], ["O", "4e", 0.143, 0.6637, 0.5986], ["O", "4e", 0.1518, 0.0513, 0.3792], ["O", "4e", 0.194, 0.1896, 0.2462], ["O", "4e", 0.2166, 0.7133, 0.2788], ["O", "4e", 0.2256, 0.5388, 0.4666], ["O", "4e", 0.4623, 0.0336, 0.6907], ["O", "4e", 0.4697, 0.2046, 0.9065], ["O", "4e", 0.4967, 0.7176, 0.9353]], "relaxed_in": "r²SCAN", "starting_structure": "a guess, made by putting other elements into another crystal's structure, and relaxing or resizing it with learned potentials"}, "ground_state": {"method": "r²SCAN", "program": "our DFT code", "energy_above_hull_meV_per_atom": 0, "magnetic_order": "none"}, "notes_on_the_results": {"notes": ["Charges from +2 to 0 were calculated, in a supercell of 120 atoms whose images lie 10.4 Å apart. There, at one mean-value k-point, away from Γ, VASP relaxed eight defect structures with PBEsol, and then, with r²SCAN, the best at each charge that the defect held. A relaxation stops, often at its first step in the second functional, once it is predicted to gain under 4 meV more in the first or 8 meV in the second, and that gain is counted. One that runs out of steps may have up to 50 meV left. The size correction (after Kumagai and Oba) uses a static permittivity of 16 to 25 by axis. Of three sites it is on the one that is lowest at a charge of +2, by 0.04 and 0.37 eV in PBEsol. Its other charges were started only there, and on another site its levels may differ. Of the nine sites that O has, only three were calculated.", "VASP then ran HSE06 on three of the defect's structures and on the perfect cell, with the atoms held. Those are the states that were stable in r²SCAN or might become so, and the hybrid hasn't tested any other charge. The valence-band top is the perfect cell's highest level, moved by r²SCAN's step from its k-point to the true top, and the gap of 2.4 eV is HSE06's by our DFT code. These values leave out spin–orbit coupling, which widens the ground state's gap by 0.03 eV.", "As the Fermi level rises through the gap, the defect's charge goes from +2 to 0. (+2/0) lies 1.66 eV above the valence-band top and 0.70 eV below the conduction-band bottom. It takes more than one electron at once (negative U), and there the charge +1 lies 0.15 eV higher. No negative state was found to be stable in the gap.", "Counting from the valence-band top, the study from r²SCAN's energies, in the same gap, has (+2/0) at 1.71 eV. Not all of that study's levels are settled.", "At a charge of +2, its nearest Bi (at first 2.05 Å away) moves about 0.15 Å outwards, and its 2 nearest Sr (at first 2.41 to 2.49 Å away) move about 0.1 Å outwards. At a charge of 0, its nearest Bi (at first 2.05 Å away) moves about 0.15 Å outwards, and its 2 nearest Sr (at first 2.41 to 2.49 Å away) move by up to 0.2 Å outwards.", "At a charge of 0, HSE06 leaves a force of 0.7 eV/Å, net of any in the perfect cell, on an atom, so that state might gain up to some tenths of an eV by relaxing.", "No run was made at a negative charge, since the search stops where PBEsol shows no level of the defect's own for more electrons, so such a state isn't ruled out. Not every starting structure settled in the search for a distortion that traps an electron at a charge of +2, so a lower state at a charge of +1 may have been missed."]}, "run_times": {"this_property": ["Our DFT code, r²SCAN single point (60 atoms, 12 k-points): 12 s on 16 vCPUs (Intel Xeon).", "Our DFT code, HSE06 single point with band energies (60 atoms, 8 k-points, bands at 3 k-points): 4.8 min on 32 vCPUs (Intel Xeon).", "Our DFT code, r²SCAN single point with band energies (60 atoms, 30 k-points, bands at 4 k-points): 33 s on 16 vCPUs (Intel Xeon).", "Our DFT code, r²SCAN DFPT Γ-point phonons, permittivity and Born charges with their ground state (60 atoms, 24 k-points, further k-points of its own for the field's response): 22 min on 16 vCPUs (Intel Xeon).", "pydefect, finite-size charge corrections, 13 runs: 2 to 9 s each on 4 vCPUs, summing to 48 s.", "Its runs, timed or not, include those on the perfect crystal, and the semilocal search for the defect's structures."]}}